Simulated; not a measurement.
{"formula": "CaTiRh", "space_group": "P4/nmm", "property": "Bader charges", "method": {"name": "r²SCAN, with Bader's analysis of the density", "program": "our DFT code", "known_error": "In our tests on over 100 crystals, our DFT code's and VASP's mean charges of an element differed by 0.01 e in the median, and by about 0.3 e at most, in perchlorates, where our DFT code's match a calculation with all the electrons."}, "notes": ["A Bader charge is not an oxidation state: in a salt it's usually smaller, and in an alloy it also counts how the atoms share the space.", "Our own script averages the atoms' charges, and gives any maximum of the density on a bond between two like atoms of a non-metal or metalloid to those atoms.", "Electrons between the atoms, as in an electride, count as an atom's unless the density has a maximum there."], "values": {"mean_charges_e": {"Ca": 1.31, "Ti": 1.21, "Rh": -2.52}, "mean_basin_volumes_Å3": {"Ca": 16.5, "Ti": 12.0, "Rh": 38.3}}, "structure": {"origin_choice": 2, "cell": {"a": 4.283, "c": 7.281}, "sites": [["Ca", "2c", 0.25, 0.25, 0.3529], ["Ti", "2a", 0.75, 0.25, 0], ["Rh", "2c", 0.25, 0.25, 0.8202]], "relaxed_in": "r²SCAN", "starting_structure": "a calculated one from the Alexandria database"}, "ground_state": {"method": "r²SCAN", "program": "our DFT code", "energy_above_hull_meV_per_atom": 37, "magnetic_order": "none"}, "run_times": {"this_property": ["Our DFT code, r²SCAN single point with Bader charges (6 atoms, 640 k-points): 17 s on 4 vCPUs (AMD EPYC)."]}}